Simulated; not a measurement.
{"formula": "MnPd3Au2", "space_group": "Cmmm", "property": "relaxed structure and formation energy", "method": {"name": "r²SCAN", "program": "dft", "known_error": "On magnetic metals in our tests, it missed measured formation enthalpies by 0.08 eV per atom and volumes by 2% on average. Its competing phases and elements may have used one too. Put on one zero, their energies agreed within 0.13 meV per atom in nine of ten, but about one magnetic run in fifty ended in another state."}, "notes": ["A learned potential took the relaxation's first steps, and DFT finished it. No distortion of lower symmetry was looked for, except any that an order of spins or orbitals brings, so the crystal may be unstable against one.", "The values with spin–orbit coupling rest on a further run, with no atom moved and the spins started along c. All the others leave it out.", "The hull is built from a list of measured and predicted phases of these elements, in the same method. Most of those were relaxed by a learned potential and then loosely by DFT, which in a few left the potential's cell as it was.", "In our tests the cohesive energies of 22 transition metals missed by 0.4 eV per atom on average, and a compound carries its elements' errors in proportion.", "The states at the Fermi level are averaged over about 0.1 eV.", "A label such as Pd1 counts that element's sites, in the structure's order.", "The formation energy is relative to antiferromagnetic δ-Mn (lower in r²SCAN than its usual form), fcc Pd (ferromagnetic in r²SCAN, unlike the real metal; the moments lower that metal by about 10 meV per Pd atom) and fcc Au.", "Our list of phases has no other structure of this formula, so none was compared.", "r²SCAN can give a metal moments that are too large, or that the real one lacks, and can choose the wrong order."], "caution": "Some of these results are doubtful; see the notes after them.", "structure": {"cell": {"a": 4.048, "b": 12.131, "c": 3.848}, "sites": [["Mn", "2a", 0, 0, 0], ["Pd", "2c", 0.5, 0, 0.5], ["Pd", "4j", 0, 0.164, 0.5], ["Au", "4i", 0, 0.3365, 0]], "relaxed_in": "r²SCAN", "before_relaxation": {"source": "a guess, made by putting other elements into another crystal's structure, and relaxing or resizing it with learned potentials", "space_group": "Cmmm", "cell": {"a": 4.026, "b": 12.124, "c": 3.88}, "sites": [["Mn", "2a", 0, 0, 0], ["Pd", "2c", 0.5, 0, 0.5], ["Pd", "4j", 0, 0.1641, 0.5], ["Au", "4i", 0, 0.3366, 0]]}}, "values": {"formation_energy_eV_per_atom": -0.315, "energy_above_hull_meV_per_atom": 0, "cohesive_energy_eV_per_atom": 4.04, "band_gap_eV": 0.0, "states_at_fermi_level_per_eV_per_atom": 0.33, "unenhanced_sommerfeld_coefficient_mJ_per_K2_per_mol_of_atoms": 0.78, "density_g_per_cm3": 13.5, "volume_Å3_per_atom": 15.75, "magnetic_order": "ferromagnetic", "kind_of_order_is_decided_in_this_method": false, "net_moment_μB_per_formula_unit": 4.87, "formation_energy_with_spin_orbit_eV_per_atom": -0.32, "band_gap_with_spin_orbit_eV": 0.0, "states_at_fermi_level_with_spin_orbit_per_eV_per_atom": 0.33, "dimensions_of_bonding": 3, "is_polar": false, "nearest_neighbours_Å": {"Pd–Au": 2.76, "Mn–Pd": 2.77}, "neighbours": {"Mn": "8 Pd (4 at 2.77 and 4 at 2.79 Å) and 4 Au at 2.83 Å [cuboctahedron]", "Pd1": "4 Au at 2.76 Å, 4 Mn at 2.79 Å and 4 Pd at 2.84 Å [cuboctahedron]", "Pd2": "2 Mn at 2.77 Å, 6 Au (4 at 2.79 and 2 at 2.84 Å) and 4 Pd (2 at 2.84 and 2 at 2.91 Å) [cuboctahedron]", "Au": "8 Pd (2 at 2.76, 4 at 2.79 and 2 at 2.84 Å), 2 Mn at 2.83 Å and 2 Au at 2.92 Å [cuboctahedron]"}, "shortest_distances_of_other_pairs_Å": {"Mn–Mn": 3.85}, "lowest_mixture_of_other_formulas": [{"formula": "MnPd2Au", "space_group": "P4/mmm", "share_of_atoms": 0.667, "formation_energy_eV_per_atom": -0.409, "structure_is_from": "Alexandria"}, {"formula": "PdAu", "space_group": "I4_1/amd", "share_of_atoms": 0.333, "formation_energy_eV_per_atom": -0.111, "structure_is_from": "our own calculations"}], "energy_above_that_mixture_meV_per_atom": -5}, "notes_on_the_results": {"notes": ["Another state ties with parallel spins, which are shown by convention.", "The relaxed crystal is itself among the listed phases, one built by analogy with a form of TiPd₃Au₂.", "The magnetic order is undecided, since the lowest states are too close to rank with confidence."]}, "run_times": {"relaxation_and_ground_state": ["The learned potential PET-OMat, first guess at the structure, which DFT may not use (6 atoms): 10 s on 4 vCPUs (AMD EPYC).", "r²SCAN single point, 7 runs (6 atoms, spin-polarised): from 12 s (120 k-points) to 33 s (864 k-points) on 4 vCPUs (AMD EPYC), summing to 2.3 min.", "r²SCAN single point, 7 runs (spin-polarised): from 10 s (12 atoms, 288 k-points, light settings) to 56 s (24 atoms, 192 k-points, light settings) on 16 vCPUs (AMD EPYC), summing to 2.4 min.", "r²SCAN relaxation, 3 runs (spin-polarised, 5 steps): from 9 s (6 atoms, 378 k-points) to 39 s (12 atoms, 432 k-points) on 16 vCPUs (AMD EPYC), summing to 68 s.", "r²SCAN single point with band energies (6 atoms, 864 k-points, bands at 358 k-points, spin-polarised): 21 s on 16 vCPUs (AMD EPYC).", "r²SCAN single point with density of states (6 atoms, 192 k-points, 1,536-point k-mesh for the density of states, spin-polarised): 16 s on 16 vCPUs (AMD EPYC).", "r²SCAN+SOC single point with density of states (6 atoms, 192 k-points, 1,536-point k-mesh for the density of states): 69 s on 16 vCPUs (AMD EPYC).", "Together these used 94 vCPU-minutes."]}}